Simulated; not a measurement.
{"formula": "C4H6CdO6", "space_group": "P-1", "property": "refractive index and optical absorption", "method": {"name": "r²SCAN+rVV10 by independent particles, moved to HSE06's gap, without excitons, local fields, phonons or spin–orbit coupling", "program": "dft", "known_error": "In our tests on 54 crystals with direct gaps over 1.2 eV, it missed the refractive index measured below the gap by 3% on average, while Abbe numbers were about a quarter too high, and absorption near the edge was often only half the measured."}, "notes": ["Local fields would lower the index and the absorption most for light polarised perpendicular to its layers. In our tests on four layered semiconductors, that index less the one within the layers was 0.2 to 0.6 too high, so a large birefringence may be half the real one, and a small one many times too small or of the wrong sign.", "Coordinates of k are in the reciprocal axes of the conventional cell.", "The remaining notes are on the crystal's structure and ground state.", "The gap in r²SCAN+rVV10 is typically 20 to 30% too narrow, by our tests."], "values": {"refractive_index_at_long_wavelengths": 1.67, "electronic_permittivity": 2.8, "refractive_index_at_589_nm": 1.7, "refractive_index_at_589_nm_by_polarisation": {"at 24° from a": 1.51, "at 23° from c": 1.72, "nearly perpendicular to the ac plane": 1.85}, "birefringence_at_long_wavelengths": 0.313, "birefringence_at_589_nm": 0.344, "abbe_number": 31, "onset_of_direct_absorption_at_1_per_μm_eV": 4.32, "onset_above_band_gap_eV": 0.0, "onset_of_direct_absorption_at_10_per_μm_eV": 5.1, "direct_absorption_at_589_nm_per_μm": 0, "efficiency_of_an_ideal_solar_cell_0.5_μm_thick_by_direct_absorption_percent": 0.0}, "structure": {"cell": {"a": 6.531, "b": 7.634, "c": 7.623, "alpha": 69.29, "beta": 90.03, "gamma": 68.73}, "sites": [["Cd", "2i", 0.1564, 0.3216, 0.3915], ["H", "2i", 0.146, 0.7795, 0.028], ["H", "2i", 0.167, 0.7858, 0.7227], ["H", "2i", 0.2385, 0.5496, 0.8503], ["H", "2i", 0.4342, 0.832, 0.4088], ["H", "2i", 0.4224, 0.6433, 0.5741], ["H", "2i", 0.4869, 0.2046, 0.8526], ["C", "2i", 0.0344, 0.9044, 0.0619], ["C", "2i", 0.0438, 0.1528, 0.7521], ["C", "2i", 0.3551, 0.1883, 0.1188], ["C", "2i", 0.4658, 0.0989, 0.9834], ["O", "2i", -0.0176, 0.6616, 0.3302], ["O", "2i", 0.1376, 0.0263, 0.6789], ["O", "2i", 0.1884, 0.652, 0.7189], ["O", "2i", 0.2906, 0.3777, 0.0749], ["O", "2i", 0.324, 0.0755, 0.2756], ["O", "2i", 0.48, 0.3128, 0.5129]], "relaxed_in": "r²SCAN+rVV10", "starting_structure": "a measured one from the Crystallography Open Database"}, "ground_state": {"method": "r²SCAN+rVV10", "program": "dft", "energy_above_hull_meV_per_atom": 127, "magnetic_order": "none"}, "notes_on_the_results": {"notes": ["Every transition is moved up by 1.16 eV, which makes the least direct gap 4.32 eV, as in HSE06. That is also its band gap.", "The transition across r²SCAN+rVV10's least direct gap, at a point near k = (0.01, 0.17, −0.29), is weak: its Kane energy 2|p|²/m is 0.11 eV, as a mean over polarisations. The first transition at that point whose mean Kane energy is 1 eV or more lies 1.27 eV higher.", "Some polarisation reaches 1 per μm at 4.32 eV, and at 4.71 eV all of them do, a spread of 0.39 eV. The first polarisation lies at 27° from c and the last at 20° from a, 87° apart.", "Up to 11 eV, the mean ε₂, smoothed, has peaks of 4.1 at 5.7 eV, 2.5 at 8.7 eV and 1.7 at 10.5 eV.", "The onsets share the error of HSE06's gap. In our tests on crystals other than halides to which it gave 4 to 6 eV, HSE06 missed 14 measured band gaps by 0.4 eV on average, nearly always too narrow, and 28 edges of absorption by as much, either way.", "The remaining notes are on the crystal's structure and ground state.", "Its volume ends 6% smaller than in the measured structure from which it began. The calculation leaves out thermal and zero-point expansion."]}, "run_times": {"this_property": ["HSE06 single point with band energies (34 atoms, 18 k-points, bands at 8 k-points): 27 s on 16 vCPUs (AMD EPYC).", "r²SCAN+rVV10 single point with independent-particle optics, 2 runs (34 atoms, 60 k-points): 19 s (1 k-point for the optics, 48 empty bands) and 5.0 min (81 empty bands) on 16 vCPUs (AMD EPYC).", "Together these used 92 vCPU-minutes."]}}